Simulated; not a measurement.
{"formula": "Mg6CoSn2", "space_group": "P-62m", "property": "plasma frequency and Fermi velocity", "method": {"name": "r²SCAN", "program": "The DFT code and BoltzTraP2 26.3.1", "known_error": "In our tests on 28 metals, its plasma frequencies missed the measured ones by 13% in the median and were mostly too high, most of all in the magnets Fe and FeSn, at 1.7 and 2.6 times the measured."}, "notes": ["BoltzTraP2 interpolated the bands from 16320 irreducible k-points. The sums over the Fermi surface are at 300 K, without spin–orbit coupling. The plasma frequency is Drude's, unscreened. All electrons are taken to have one mean free path λ, which isn't calculated. Correlations that make electrons heavier are left out.", "These are the figures of the magnetic order that is given, and can change much with that order.", "The remaining notes are on the crystal's structure and ground state.", "r²SCAN puts the magnetic metals Cr, Fe and Co too low in energy beside many of their compounds, so one that has been made can seem unstable, most of all where that element is among its competing phases.", "r²SCAN can give a metal moments that are too large, or that the real one lacks, and can choose the wrong order."], "values": {"plasma_frequency_eV": 3.48, "rms_fermi_velocity_1e5_m_per_s": 4.64, "resistivity_times_mean_free_path_1e-16_ohm_m2": 20.5, "lowest_plasma_frequency_eV": 3.21, "highest_plasma_frequency_eV": 3.95, "resistivity_times_mean_free_path_along_best_axis_1e-16_ohm_m2": 17.1, "resistivity_times_mean_free_path_along_worst_axis_1e-16_ohm_m2": 22.8}, "structure": {"cell": {"a": 8.011, "c": 3.375}, "sites": [["Mg", "3f", 0.3557, 0, 0], ["Mg", "3g", 0.7493, 0, 0.5], ["Co", "1a", 0, 0, 0], ["Sn", "2d", "1/3", "2/3", 0.5]], "relaxed_in": "r²SCAN", "starting_structure": "a calculated one from the Alexandria database"}, "ground_state": {"method": "r²SCAN", "program": "dft", "energy_above_hull_meV_per_atom": 125, "magnetic_order": "antiferromagnetic"}, "notes_on_the_results": {"notes": ["The plasma frequency is 3.21 eV in the ab plane and 3.95 along c, with a root mean square of 3.48. On their own k-mesh, these sums have 0.45 states per eV and atom at the Fermi level.", "The resistivity times λ is 22.8 × 10⁻¹⁶ Ω m² in the ab plane and 17.1 along c, with a harmonic mean of 20.5."]}, "run_times": {"this_property": ["r²SCAN single point with band energies, 47 runs (18 atoms, 392 k-points, spin-polarised): from 39 s (bands at 60 k-points) to 4.0 min (bands at 741 k-points) on 16 vCPUs (AMD EPYC), summing to 1.9 h.", "BoltzTraP2, band interpolation and Boltzmann transport, 6 runs (18 atoms, 18 bands): from 6 s (28 irreducible k-points) to 71 s (2,160 irreducible k-points) on 4 vCPUs (AMD EPYC), summing to 2.1 min.", "BoltzTraP2, band interpolation and Boltzmann transport, 2 runs (18 atoms, 18 bands): 5.7 min (6,032 irreducible k-points) and 29 min (16,320 irreducible k-points) on 32 vCPUs (AMD EPYC).", "Together these used 50 vCPU-hours."]}}